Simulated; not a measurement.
{"formula": "Na2BO2(OH)", "space_group": "Pnma", "property": "Seebeck coefficient against doping and temperature", "of": {"carriers": "electrons"}, "method": {"name": "Boltzmann equation at a constant relaxation time, on HSE06's bands with spin–orbit coupling, as our own script fitted them to its levels and r²SCAN's", "program": "The DFT code and BoltzTraP2 26.3.1", "known_error": "In our only tests with gaps over 1 eV in r²SCAN, on three oxides and TiCoSb, whose gaps reach 2.2 eV, it fell short of all 14 measured coefficients, typically by a third. Our checks add no k-points between the lines that a note describes, so a value can occasionally be off by several times what they show, above all where many bands cross near an edge, as in a supercell."}, "notes": ["Each mass is that of one parabolic band with as many electrons and the same conductivity or Seebeck coefficient.", "The values without an axis are for grains of all orientations side by side.", "While one sign of carrier conducts, the coefficient depends on how the relaxation time changes with energy, and not on its length. The second set of values has scattering in proportion to the density of states, which in doped crystals missed measurements by more, nearly always falling short, and sometimes had the wrong sign.", "The highest power factor is sought among the dopings of 10¹⁷ to 10²¹ per cm³ that give the coefficient the carriers' own sign, and leave the Fermi level within 0.5 eV of the gap.", "Doping only moves the Fermi level in the static crystal's bands, which is crude at 10²¹ per cm³. Phonon drag and polarons are left out, and whether the crystal can be so doped or so heated isn't calculated.", "The remaining notes are on the crystal's structure and ground state.", "The gap in r²SCAN is typically 20 to 30% too narrow, by our tests."], "structure": {"cell": {"a": 8.583, "b": 3.459, "c": 9.826}, "sites": [["Na", "4c", 0.0704, 0.25, 0.1038], ["Na", "4c", 0.1732, 0.25, 0.4457], ["H", "4c", 0.4018, 0.25, 0.7713], ["B", "4c", 0.1366, 0.25, 0.7403], ["O", "4c", 0.1286, 0.25, 0.8782], ["O", "4c", 0.2698, 0.25, 0.6664], ["O", "4c", 0.4943, 0.25, 0.8373]], "relaxed_in": "r²SCAN", "starting_structure": "a measured one from the Crystallography Open Database"}, "values": {"net_doping_per_cm3": [1e+18, 1e+19, 1e+20, 1e+21], "seebeck_coefficient_microvolt_per_K": {"300 K": [-410, -218, -71, null], "600 K": [-500, -304, -129, null], "900 K": [-553, -356, -172, null]}, "seebeck_coefficient_with_scattering_by_density_of_states_microvolt_per_K": {"300 K": [-366, -178, -47, null], "600 K": [-454, -260, -93, null], "900 K": [-506, -309, -130, null]}, "seebeck_coefficient_by_axis_microvolt_per_K": {"a": {"300 K": [-409, -218, -71, null], "600 K": [-499, -304, -128, null], "900 K": [-552, -355, -170, null]}, "b": {"300 K": [-410, -219, -72, null], "600 K": [-501, -305, -130, null], "900 K": [-555, -358, -173, null]}, "c": {"300 K": [null, null, -71, null], "600 K": [-499, -303, -128, null], "900 K": [-552, -355, -170, null]}}, "conductivity_over_relaxation_time_1e18_per_ohm_m_s": {"300 K": [0.054, 0.54, 5.3, null], "600 K": [0.053, 0.53, 5.2, null], "900 K": [0.052, 0.52, 5.1, null]}, "conductivity_over_relaxation_time_by_axis_1e18_per_ohm_m_s": {"a": {"300 K": [0.048, 0.48, 4.7, null], "600 K": [0.047, 0.47, 4.6, null], "900 K": [0.046, 0.46, 4.5, null]}, "b": {"300 K": [0.068, 0.68, 6.7, null], "600 K": [0.067, 0.67, 6.6, null], "900 K": [0.066, 0.66, 6.5, null]}, "c": {"300 K": [null, null, 4.4, null], "600 K": [0.045, 0.45, 4.4, null], "900 K": [0.044, 0.44, 4.3, null]}}, "fermi_level_above_the_conduction_band_bottom_eV": {"300 K": [-0.06, 0.01, 0.14, null], "600 K": [-0.17, -0.05, 0.13, null], "900 K": [-0.3, -0.12, 0.1, null]}, "conductivity_mass_in_electron_masses": {"300 K": [0.52, 0.52, 0.54, null], "600 K": [0.53, 0.53, 0.54, null], "900 K": [0.54, 0.54, 0.55, null]}, "seebeck_mass_in_electron_masses": {"300 K": [0.52, 0.52, 0.53, null], "600 K": [0.53, 0.53, 0.53, null], "900 K": [0.53, 0.53, 0.54, null]}, "highest_power_factor_over_relaxation_time_1e10_W_per_m_K2_s": {"300 K": 3.1, "600 K": 8.6, "900 K": 16}, "doping_at_that_power_factor_per_cm3": {"300 K": 3e+19, "600 K": 1e+20, "900 K": 2e+20}, "seebeck_coefficient_at_that_power_factor_microvolt_per_K": {"300 K": -130, "600 K": -131, "900 K": -132}, "gap_of_these_bands_eV": 5.73}, "ground_state": {"method": "r²SCAN", "program": "dft", "energy_above_hull_meV_per_atom": 0, "magnetic_order": "none"}, "notes_on_the_results": {"notes": ["The bands are r²SCAN's, corrected by a fit to HSE06's own levels at 38 k-points. Near the edges the fit misses a point that is left out of it by about 5 meV, on average.", "The bands have a gap of 5.73 eV, against a gap of 4.60 eV in r²SCAN with spin–orbit coupling.", "Within 0.3 eV of their bottom, the conduction bands have minima at Γ (one valley).", "The sums count the calculated bands' states within 1.2 eV of the band edges, with BoltzTraP2's limit on the Fermi function's argument (fd._FD_XMAX) set to 60. For the second set, our script finds the mean squared velocity at each energy in bins of 0.005 meV, on up to eight randomly shifted k-meshes.", "BoltzTraP2 interpolated the bands from 435 k-points that symmetry leaves distinct, and misses further points near the edges by about 1 meV. The crystal's lattice planes lie up to 9.8 Å apart, so each k-point near a band edge was put on a line of 12 across the zone, at right angles to those planes. As a check, the sums were repeated with lines of half as many, and with a Fourier series that is smoother from one line to the next, each time with other random shifts. That changes the given tables of Seebeck coefficients and conductivities by 4% or less, with a coefficient's size taken as at least 86 μV/K and at most 500. Any that it changes by over 5%, or doesn't give, is null, as is an axis's coefficient wherever its conductivity is. So is any mass or power factor that rests on one, or itself changes by over 10%, or whose best doping isn't settled.", "A Seebeck coefficient is also null where the Fermi level would lie over 0.5 eV beyond the gap, which wasn't calculated."]}, "run_times": {"this_property": ["r²SCAN+SOC single point with band energies, 5 runs (28 atoms, 32 k-points): from 12 s (bands at 8 k-points) to 37 s (bands at 69 k-points) on 16 vCPUs, summing to 1.8 min.", "Gaussian-process model of a hybrid's correction to the bands, 3 runs: 1 to 2 s each on 4 vCPUs (Intel Xeon), summing to 5 s.", "HSE06+SOC single point with band energies, 2 runs (28 atoms, 12 k-points, light settings): 2.2 min (bands at 18 k-points) and 2.2 min (bands at 12 k-points) on 16 vCPUs.", "r²SCAN+SOC single point with band energies, 3 runs (28 atoms, 32 k-points, bands at 89 k-points): 37 to 78 s each on 16 vCPUs (Intel Xeon), summing to 3.0 min.", "BoltzTraP2, band interpolation and Boltzmann transport, 3 runs (28 atoms, 16 bands): from 14 s (435 irreducible k-points) to 23 s (271 irreducible k-points) on 4 vCPUs (AMD EPYC), summing to 54 s.", "BoltzTraP2, band interpolation and search for valleys (28 atoms, 16 bands, 174 irreducible k-points): 2 s on 4 vCPUs (AMD EPYC).", "Together these used 2.5 vCPU-hours."]}}